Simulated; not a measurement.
{"formula": "KCrP4O12", "space_group": "C2/m", "property": "magnetic ground state among collinear orders", "method": {"name": "r²SCAN+U (U = 1 eV on Cr)", "program": "dft", "known_error": "On oxides and halides with a U in our tests, it told rightly whether a magnet has a net moment or is an antiferromagnet in 158 of 184, missed measured ordered moments by 0.3 μB on average, and gave an order to 10 of 11 that really have none. Its competing phases and elements may have used any of our builds. Put on one zero, their energies agreed within 0.13 meV per atom in nine of ten, but about one magnetic run in fifty ended in another state."}, "notes": ["The moments are spins alone, and a site's is that within a sphere whose radius is about 0.4 of its atom's shortest bond.", "In our tests on oxides, the gap in r²SCAN with a U missed measured ones by 0.5 eV on average, and was about as often too wide as too narrow."], "caution": "Some of these results are doubtful; see the notes after them.", "structure": {"cell": {"a": 16.937, "b": 12.275, "c": 5.157, "beta": 101.34}, "sites": [["K", "4i", 0.0907, 0, 0.7425], ["Cr", "4e", 0.25, 0.25, 0], ["P", "8j", 0.0769, 0.2221, 0.1649], ["P", "8j", 0.189, 0.3798, 0.4681], ["O", "4g", 0, 0.285, 0], ["O", "4i", 0.3415, 0, 0.6109], ["O", "8j", 0.0533, 0.1229, 0.289], ["O", "8j", 0.1077, 0.3149, 0.382], ["O", "8j", 0.1372, 0.2117, 0.9868], ["O", "8j", 0.2158, 0.3751, 0.7611], ["O", "8j", 0.25, 0.3472, 0.3069]], "relaxed_in": "r²SCAN+U (U = 1 eV on Cr)", "starting_structure": "a guess, made by putting other elements into another crystal's structure, and relaxing or resizing it with learned potentials"}, "values": {"magnetic_order": "ferromagnetic", "kind_of_order_is_decided_in_this_method": false, "net_moment_μB_per_formula_unit": 3.0, "magnetisation_T": 0.13, "site_moments_μB": {"Cr": 2.43}, "list_of_orders": [{"order": "spins opposed in none of the Cr–Cr pairs at 5.16 Å, all at 6.14 Å and all at 8.47 Å", "energy_meV_per_magnetic_atom": 0.0}, {"order": "spins opposed in none of the Cr–Cr pairs at 5.16 Å, none at 6.14 Å and all at 8.47 Å", "energy_meV_per_magnetic_atom": 0.0}, {"order": "spins opposed in none of the Cr–Cr pairs at 5.16 Å, all at 6.14 Å and none at 8.47 Å", "energy_meV_per_magnetic_atom": 0.0}, {"order": "parallel spins", "energy_meV_per_magnetic_atom": 0}, {"order": "spins opposed in all of the Cr–Cr pairs at 5.16 Å, all at 6.14 Å and all at 8.47 Å", "energy_meV_per_magnetic_atom": 0.5}]}, "ground_state": {"method": "r²SCAN+U", "program": "dft", "energy_above_hull_meV_per_atom": 0}, "notes_on_the_results": {"notes": ["By their coarse meshes of k-points, the list's energies can be several meV off.", "The lowest orders that were compared lie within 1 meV per magnetic atom of each other, so in this method the crystal would order only below about 10 K, if at all, unless other pairs of spins couple more strongly.", "The magnetic order is undecided, since the lowest states are too close to rank with confidence. One of them has opposed spins and no net moment, and the values are for another.", "This is the lowest state found from 11 collinear starts. The list's distances and energies, per Cr, are from rougher runs with fewer k-points, on the structure relaxed from parallel spins. With the full k-points, and relaxed only where that promised a gain, the best other state lies within 0.1 meV per Cr of it. The gap depends on the order: in r²SCAN+U and on the same k-points, another state, with opposed spins and no net moment, has a gap that is 0.07 eV wider. In the rougher runs, an opposed order at +0.5 meV per Cr has a gap in r²SCAN+U that is 0.18 eV wider than parallel spins'. The list leaves out further states, from 0.0 up."]}}